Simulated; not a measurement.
{"formula": "Mn2Cr3O12", "space_group": "P2_1/c", "property": "electric field gradients and quadrupole couplings", "method": {"name": "r²SCAN+U (U = 1.7 eV on Mn and 1 eV on Cr)", "program": "dft", "known_error": "In our tests on 74 crystals, none a known magnet or with a U, 83 quadrupole couplings lay typically 10% from the measured ones, but small ones can be far off, and in four salts with nearly degenerate d orbitals Fe's Mössbauer splittings were mostly 1.6 to 3 times too large."}, "notes": ["The gradients are for atoms at rest. Vzz is the tensor's principal value of largest size. A coupling is the size of eQVzz/h, for the isotope's tabulated quadrupole moment Q (Stone, IAEA, INDC(NDS)-0833, 2021). A site's number counts its element's sites in the structure's order.", "The remaining notes are on the crystal's structure and ground state.", "In our tests on oxides, the gap in r²SCAN with a U missed measured ones by 0.5 eV on average, and was about as often too wide as too narrow.", "r²SCAN+U can choose the wrong magnetic order, or give one to a crystal that really has none."], "caution": "Some of these results are doubtful; see the notes after them.", "values": {"sites": {"Mn1": {"Vzz_1e21_V_per_m2": -3.72, "asymmetry": 0.41, "Vzz_axis": "at 87° to its shortest bond (to O)", "isotope": "55Mn", "quadrupole_coupling_size_MHz": 29.7, "highest_NQR_line_MHz": 8.63}, "Mn2": {"Vzz_1e21_V_per_m2": -2.1, "asymmetry": 0.2, "isotope": "55Mn", "quadrupole_coupling_size_MHz": 16.7, "highest_NQR_line_MHz": 4.98}, "Cr1": {"Vzz_1e21_V_per_m2": 1.11, "asymmetry": 0.9, "isotope": "53Cr", "quadrupole_coupling_size_MHz": 4.03, "highest_NQR_line_MHz": 2.27}, "Cr2": {"Vzz_1e21_V_per_m2": 1.47, "asymmetry": 0.6, "isotope": "53Cr", "quadrupole_coupling_size_MHz": 5.35, "highest_NQR_line_MHz": 2.83}, "Cr3": {"Vzz_1e21_V_per_m2": -1.64, "asymmetry": 0.54, "isotope": "53Cr", "quadrupole_coupling_size_MHz": 5.93, "highest_NQR_line_MHz": 3.11}, "O1": {"Vzz_1e21_V_per_m2": 5.69, "asymmetry": 0.77, "isotope": "17O", "quadrupole_coupling_size_MHz": 3.52, "highest_NQR_line_MHz": 0.968}, "O2": {"Vzz_1e21_V_per_m2": 6.13, "asymmetry": 0.23, "isotope": "17O", "quadrupole_coupling_size_MHz": 3.79, "highest_NQR_line_MHz": 1.13}, "O3": {"Vzz_1e21_V_per_m2": 3.59, "asymmetry": 0.28, "isotope": "17O", "quadrupole_coupling_size_MHz": 2.22, "highest_NQR_line_MHz": 0.657}, "O4": {"Vzz_1e21_V_per_m2": 5.86, "asymmetry": 0.26, "isotope": "17O", "quadrupole_coupling_size_MHz": 3.63, "highest_NQR_line_MHz": 1.07}, "O5": {"Vzz_1e21_V_per_m2": 3.16, "asymmetry": 0.58, "isotope": "17O", "quadrupole_coupling_size_MHz": 1.96, "highest_NQR_line_MHz": 0.555}, "O6": {"Vzz_1e21_V_per_m2": 5.54, "asymmetry": 0.29, "isotope": "17O", "quadrupole_coupling_size_MHz": 3.43, "highest_NQR_line_MHz": 1.01}, "O7": {"Vzz_1e21_V_per_m2": 6.31, "asymmetry": 0.54, "isotope": "17O", "quadrupole_coupling_size_MHz": 3.91, "highest_NQR_line_MHz": 1.12}, "O8": {"Vzz_1e21_V_per_m2": 6.05, "asymmetry": 0.11, "isotope": "17O", "quadrupole_coupling_size_MHz": 3.74, "highest_NQR_line_MHz": 1.12}, "O9": {"Vzz_1e21_V_per_m2": 4.21, "asymmetry": 0.78, "isotope": "17O", "quadrupole_coupling_size_MHz": 2.61, "highest_NQR_line_MHz": 0.715}, "O10": {"Vzz_1e21_V_per_m2": 5.18, "asymmetry": 0.36, "isotope": "17O", "quadrupole_coupling_size_MHz": 3.21, "highest_NQR_line_MHz": 0.939}, "O11": {"Vzz_1e21_V_per_m2": 3.44, "asymmetry": 0.81, "isotope": "17O", "quadrupole_coupling_size_MHz": 2.13, "highest_NQR_line_MHz": 0.581}, "O12": {"Vzz_1e21_V_per_m2": 6.76, "asymmetry": 0.09, "isotope": "17O", "quadrupole_coupling_size_MHz": 4.18, "highest_NQR_line_MHz": 1.25}}}, "structure": {"cell": {"a": 8.825, "b": 8.979, "c": 14.661, "beta": 125.59}, "sites": [["Mn", "4e", 0.1256, 0.0333, 0.379], ["Mn", "4e", 0.3754, 0.0262, 0.1186], ["Cr", "4e", 0.0161, 0.6169, 0.639], ["Cr", "4e", 0.2647, 0.1232, 0.6495], ["Cr", "4e", 0.4374, 0.7473, 0.9876], ["O", "4e", 0.0108, 0.714, 0.1821], ["O", "4e", 0.1047, 0.003, 0.2437], ["O", "4e", 0.1359, 0.0806, 0.69], ["O", "4e", 0.1548, 0.0745, 0.5175], ["O", "4e", 0.1448, 0.6139, 0.5946], ["O", "4e", 0.2001, 0.0686, 0.962], ["O", "4e", 0.2386, 0.6541, 0.9315], ["O", "4e", 0.2983, 0.1938, 0.1611], ["O", "4e", 0.3886, 0.1342, 0.4528], ["O", "4e", 0.4651, 0.0311, 0.7259], ["O", "4e", 0.4307, 0.6618, 0.3898], ["O", "4e", 0.4651, 0.6395, 0.5864]], "relaxed_in": "r²SCAN+U (U = 1.7 eV on Mn and 1 eV on Cr)", "starting_structure": "a calculated one from the Materials Project"}, "ground_state": {"method": "r²SCAN+U", "program": "dft", "energy_above_hull_meV_per_atom": 35, "magnetic_order": "antiferromagnetic"}, "notes_on_the_results": {"notes": ["By Löwdin's projections, Mn1's d orbitals hold 4.95 electrons, and dxy + dx²−y² − (dxz + dyz)/2 − dz² is −0.39, with z along the axis of Vzz; Mn2's d orbitals hold 4.95 electrons, and dxy + dx²−y² − (dxz + dyz)/2 − dz² is −0.37, with z along the axis of Vzz. These counts move charge from anions to cations, so they compare only between sites with like neighbours, and to about 0.03 electron. A positive imbalance makes Vzz more positive, but uneven p orbitals, which aren't counted, often outweigh it.", "The gradients are those of the magnetic state, whose order, uneven filling of the orbitals or slight distortion can give a site a gradient or an asymmetry that the structure's symmetry forbids. Where it makes a site's atoms differ, the largest is given. Vzz runs from −3.72 to −3.59 at Mn1. An NQR line leaves out the hyperfine field of that order, which would split it.", "Where the asymmetry is near 1, Vzz's sign and axis say little.", "The remaining notes are on the crystal's structure and ground state.", "The electrons with a U may settle in several states, and this is the lowest that a search found in this cell."]}, "run_times": {"this_property": ["r²SCAN+U single point with electric field gradients (136 atoms, 36 k-points, spin-polarised): 43 min on 32 vCPUs (Intel Xeon).", "r²SCAN+U single point (136 atoms, 36 k-points, spin-polarised): 21 min on 32 vCPUs (Intel Xeon).", "Together these used 34 vCPU-hours."]}}